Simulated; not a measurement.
{"formula": "YIr12B6", "space_group": "R-3m", "property": "optical response and colour of a metal", "method": {"name": "r²SCAN", "program": "dft", "known_error": "In our tests on 21 metals, its reflectance near 633 nm missed the measured one by 4 percentage points in the median, but by 19 to 28 in copper, TiN and AuAl₂, and in an earlier test by 38 in VN."}, "notes": ["The spectrum is that of independent particles, without local fields or spin–orbit coupling. The free electrons' damping isn't calculated, but taken as 0.1 eV. The transitions between bands are smeared by 0.1 eV, and their lifetimes, which would smooth peaks and dips, are left out.", "A reflectance is a flat surface's at normal incidence, and the colour is that of its mirror reflection in daylight. They and ε are means over polarisations. The film is free-standing and has that mean ε, and the sunlight is AM1.5G. The sphere is far smaller than the wavelength, and a value for a range is a mean over photon energy.", "The lowest plasmon is taken as the first energy at which ε₁ rises through zero with an ε₂ under 2, or under 5 if that zero is sharp."], "structure": {"cell": {"a": 10.251, "c": 8.07}, "sites": [["Y", "3a", 0, 0, 0], ["Ir", "18g", 0.3644, 0, 0.5], ["Ir", "18h", 0.0868, 0.9132, 0.358], ["B", "18h", 0.1452, 0.8548, 0.6254]], "relaxed_in": "r²SCAN", "starting_structure": "a calculated one from the Alexandria database"}, "values": {"unscreened_plasma_energy_of_free_electrons_eV": 2.75, "polarisation_of_plasmon_and_onset": "none, as they are those of the mean ε", "lowest_plasmon_eV": null, "interband_onset_eV": null, "reflectance_percent": {"450 nm": 56, "550 nm": 58, "633 nm": 59, "650 nm": 59}, "permittivity_at_633_nm": {"ε1": 5.1, "ε2": 32}, "interband_ε2": {"0.5 eV": 74, "0.75 eV": 40, "1 eV": 33, "1.25 eV": 26, "1.5 eV": 27, "2 eV": 31, "3 eV": 18, "5 eV": 9.9}, "colour_CIELAB": {"L*": 81, "a*": 0, "b*": 2, "C*": 2}, "sunlight_absorbed_by_an_opaque_piece_percent": 42, "daylight_through_a_10_nm_film_percent": 15, "width_of_hyperbolic_range_eV": 0.0, "absorption_of_a_small_sphere_in_water_um2_per_um3": {"400 to 700 nm": 11, "700 to 1350 nm": 4.0}, "mean_interband_ε2_from_800_to_2500_nm": 36}, "ground_state": {"method": "r²SCAN", "program": "dft", "energy_above_hull_meV_per_atom": 97, "magnetic_order": "none"}, "notes_on_the_results": {"notes": ["The free electrons' plasma energy is 2.75 eV (2.7 across c and 2.8 along c). The mean ε₁ first rises through zero at 0.86 eV, but with an ε₂ of 36 that is too damped to count as a plasmon. The mean ε has no plasmon up to 24 eV.", "Up to 8 eV, the mean ε₂ of the transitions between bands has a local peak of 34 at 1.8 eV. It is already over 1 at 0.3 eV, the lowest energy that is looked at, so no onset is given.", "At 633 nm, depending on the polarisation, it reflects 60% across c and 57% along c, a contrast of 3 points.", "The absorption of a small sphere of it in water has no strong, clear peak between 0.5 and 5 eV, but rises to 49 μm² per μm³ by 5 eV. The sphere's plasmon needs ε₁ near −3.5 and a small ε₂.", "From 5.55 eV to 6.19 eV, ε₁ is negative for one polarisation and positive for another, and that is the widest of several such stretches. But to count as hyperbolic it has to be larger in size than ε₂ in both, and no such range is 0.05 eV wide. Within that stretch it comes nearest at 5.88 eV, where ε is −0.82 + 9.1i across c and 2.0 + 8.8i along c."]}, "run_times": {"this_property": ["r²SCAN single point with independent-particle optics (19 atoms, 7×7×7 k-mesh, 263 bands, k·p interpolation between the k-points): 82 s on 16 vCPUs (Intel Xeon)."]}}